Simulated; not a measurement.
{"film": "amorphous Ga–Zn oxide (Ga:Zn = 1:2)", "defect": "an added H₂ molecule", "series": "H₂ molecules in amorphous Ga–Zn oxide (Ga:Zn = 1:2), from site to site", "method": "Plane-wave PAW DFT in our DFT code, at the one k-point (¼, ¼, ¼) and at the film's own fixed lattice. r²SCAN found the structures, with the middle of a smooth cutoff at 330 eV in the searches and then at 540 eV. HSE06, DD-PBE0 and HISS are single points at those structures, at 510 eV. DD-PBE0 has 1/ε∞ = 0.302 of exact exchange, by the film's calculated ε∞, and HISS is a double range-separated hybrid. An even number of electrons was relaxed without spin, and then tested for a lower magnetic state in r²SCAN, but in the hybrids only at saddles with a narrow gap. \"HSE06, relaxed\" is no single point, but has each structure converged again in HSE06. At each charge DFT relaxed starting structures about the site, and for a full shell that stayed there a learned potential proposed more. The lowest form at the site was taken, which needn't be the lowest in the cell. Where hops were searched, it then settled, step by step, into any lower minimum that it reaches with its electrons kept, either over less than 0.2 eV or, if that minimum is no hop away, by a way no higher than its lowest hop. Values are for the settled form unless they say otherwise. Only intact H₂ was searched, and a split pair may lie lower. Its turning is treated as a harmonic vibration, which is crude in a wide void. A formation energy has the Fermi level at the conduction edge, counts O from ½O₂ and H from ½H₂ at rest, and has Kumagai and Oba's correction for a charge's images. A level (q/q′) is the Fermi level at which those charges tie. Levels are counted from the same method's conduction edge in the perfect cell, with its atoms at rest, so a negative one is in the gap and a positive one in the band. That edge is at Γ, from a 2×2×2 mesh. Electrons that spread over more than a quarter of the atoms are the band's, and give no value. Atoms' shares and charges, lengths and harmonic wavenumbers are r²SCAN's. A free energy adds the ideal gas and three modes for each atom that comes or goes, and no other change in the film's vibrations or edges. To see whether the glass itself had relaxed, each full shell's form was undone, with any missing O put back in the best of up to 25 holes. A form one hop away wasn't, and may include such a gain. It's the end of one of the lowest few hops, and others may end lower. In, Ga and Zn count as bonded to O within 2.65, 2.35 and 2.5 Å, and to H within 2.45, 2.2 and 2.25. A bond to O is broken or made if it passes that by 0.15 Å on both sides. Coordinates are in Å from the O, the vacant site, the H or the middle of two H.", "film's_making": "The film is modelled by 7 cubic, periodic and stoichiometric cells of 156 atoms, with no surface and no hydrogen of their own. A learned potential cooled each from a melt, at 30 K/ps from 1,900 to 700 K, at no pressure. Most compositions were cooled more slowly, but those like this one then tend to crystallise. 1 more of this film's cells was dropped for beginning to crystallise. r²SCAN relaxed the cells to zero pressure, though a cube keeps a shear stress of about 1 GPa, and aged them: it put a vacancy (neutral, and +2) or a proton at each O, or a hydride beside each metal atom, relaxed, undid that and relaxed again, and kept any form that was over 0.04 eV lower with no O–O or metal–metal bond. A wider search can still find lower ones. A sputtered or ALD film isn't made so, and its structure may differ.", "known_errors": "At 34 sites r²SCAN's search was repeated with twice the effort and another seed. Of their 60 forms, 49 kept their energy within 0.05 eV. Seven came out lower, by up to 0.4 eV (about 30% of r²SCAN's gap), and four higher, by up to 0.75. Forms in five compositions were relaxed again in cells eight times as large, in r²SCAN at the lower cutoff and with no new search. Some bare vacancies then gave their electrons to the band, and fell by 0.4 to 1.5 eV (30% of r²SCAN's gap or more), so the small cell can hold forms that a film wouldn't. They were all three neutral ones whose filled level lay within 0.3 eV of the conduction edge, three of 13 from there to 0.7, and seven of nine at +1 within 0.6, but none of 13 deeper forms. With electrons kept at the defect, 39 levels moved by 0.05 eV (root mean square; 4% of that gap), and 81 formation energies by 0.06, but 20 others, in which more than five atoms move over 0.5 Å, by 0.18 (15%). At the same structures, 16 r²SCAN levels differed in VASP by 0.04 eV, and 40 formation energies by 0.07 (root mean squares; 3 and 5% of the gap). From each method's conduction edge, 29 levels lay on average 0.57 eV higher in r²SCAN than in the RPA with G₀W₀'s edge, and 0.40 higher in HSE06 (19 and 14% of G₀W₀'s gap). DD-PBE0's and HISS's differed from the RPA's by 2 and 5% of it (root mean squares), though their gaps are 17% wider.", "lab_check": "We found no measured energy of H₂ in such a film, so that is unchecked. In crystalline ZnO, r²SCAN's harmonic H–H stretch was 1.4% under the one that measured lines imply.", "cell": {"atoms": "Ga24 Zn48 O84", "side_Å": 12.45, "film's_density_g/cm³": 5.14}, "site": "cell 2, site 140, an O that was chosen beside its cell's widest void", "cell's_gap_eV": {"r²SCAN": 1.56, "HSE06": 2.76, "DD-PBE0": 3.97, "HISS": 3.69, "HSE06, relaxed": 2.79}, "charges": [{"charge": "0", "starting_structures": "33", "hydrogen_is": "H₂", "hydrogen": [{"nearest_O_Å": 2.257, "other_H_Å": 0.748, "Bader_charge_e": 0.0}, {"nearest_O_Å": 2.267, "other_H_Å": 0.748, "Bader_charge_e": -0.02}], "from_the_chosen_site_Å": 2.44, "film's_change": {"furthest_move": "O by 0.19 Å"}, "atoms_within_3.5_Å_xyz": "H 0.19 -0.27 0.19; H -0.19 0.27 -0.19; O 1.39 -1.32 1.78; O -0.95 1.62 -1.84; O 2.62 0.04 -0.57; O -2.21 -1.17 0.98; Zn 2.05 1.94 -0.31; Ga -1.79 -2.16 -0.49; O -1.67 -1.29 -2.10; O 1.70 1.80 1.67; Ga -0.87 0.15 -2.88; Zn 1.05 0.28 2.83; O -1.25 2.67 0.80; Zn -2.37 2.11 -0.72; Ga 2.95 -1.02 0.94; Zn 2.23 -0.86 -2.24; O -0.42 -3.31 -0.38; Zn -1.62 1.86 2.47; O -0.88 0.31 3.37", "H's_wavenumbers_cm⁻¹": [4278, 586, 509, 469, 401, 214], "formation_energy_eV": {"r²SCAN": 0.12, "HSE06": 0.23, "DD-PBE0": 0.21, "HISS": 0.16, "HSE06, relaxed": 0.23}, "to_add_for_a_free_energy_eV": {"for its H, against 0.05 bar of H₂": {"100 °C": 0.6, "250 °C": 0.81, "400 °C": 1.01}}}], "note_on_the_runs": "A run of rough relaxations has up to four, with the time of all and the steps of the longest.", "run_times": ["rough r²SCAN relaxations of a search, in our DFT code, 11 runs (156 to 158 atoms): 49 to 776 s each on 4 vCPUs (AMD EPYC, Intel Xeon).", "relaxations with a learned potential, and not DFT (158 atoms): 5 s on one shared H100.", "r²SCAN relaxation and single point, in our DFT code, 2 runs (156 to 158 atoms): 346 to 410 s each on 8 vCPUs (Intel Xeon).", "single points in HSE06, DD-PBE0, HISS, with the search for lower states, in our DFT code (158 atoms): 38 s on one H100.", "HSE06 relaxation and single point, in our DFT code (158 atoms): 27 s on one H100.", "r²SCAN force constants by finite differences, in our DFT code (158 atoms): 232 s on 8 vCPUs (AMD EPYC).", "the molecule H₂ in each method, in our DFT code (2 atoms): 42 s on one H200.", "single points in HSE06, DD-PBE0, HISS, with the search for lower states, in our DFT code (156 atoms): 1,598 s on 16 vCPUs (Intel Xeon).", "HSE06 relaxation and single point, in our DFT code (156 atoms): 1,850 s on 16 vCPUs (Intel Xeon).", "single points in r²SCAN, HSE06, DD-PBE0, HISS, with the search for lower states, in our DFT code (156 atoms): 100 s on one H100.", "single points in HSE06, with the search for lower states, in our DFT code (156 atoms): 37 s on one H100."]}